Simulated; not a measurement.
{"formula": "CrRh6Ga5", "space_group": "Cmmm", "property": "electric field gradients and quadrupole couplings", "method": {"name": "r²SCAN", "program": "dft", "known_error": "In our tests on 74 crystals, none a known magnet or with a U, 83 quadrupole couplings lay typically 10% from the measured ones, but small ones can be far off, and in four salts with nearly degenerate d orbitals Fe's Mössbauer splittings were mostly 1.6 to 3 times too large."}, "notes": ["The gradients are for atoms at rest. Vzz is the tensor's principal value of largest size. A coupling is the size of eQVzz/h, for the isotope's tabulated quadrupole moment Q (Stone, IAEA, INDC(NDS)-0833, 2021). A site's number counts its element's sites in the structure's order.", "The gradients are those of the magnetic state, whose order, uneven filling of the orbitals or slight distortion can give a site a gradient or an asymmetry that the structure's symmetry forbids. Where it makes a site's atoms differ, the largest is given. An NQR line leaves out the hyperfine field of that order, which would split it.", "The remaining notes are on the crystal's structure and ground state.", "r²SCAN can give a metal moments that are too large, or that the real one lacks, and can choose the wrong order."], "caution": "Some of these results are doubtful; see the notes after them.", "values": {"sites": {"Cr": {"Vzz_1e21_V_per_m2": 1.26, "asymmetry": 0.41, "isotope": "53Cr", "quadrupole_coupling_size_MHz": 4.55, "highest_NQR_line_MHz": 2.34}, "Rh1": {"Vzz_1e21_V_per_m2": -1.14, "asymmetry": 0.11}, "Rh2": {"Vzz_1e21_V_per_m2": 0.53, "asymmetry": 0.24}, "Ga1": {"Vzz_1e21_V_per_m2": 2.71, "asymmetry": 0.98, "isotope": "69Ga", "quadrupole_coupling_size_MHz": 11.2, "highest_NQR_line_MHz": 6.43}, "Ga2": {"Vzz_1e21_V_per_m2": 1.5, "asymmetry": 0.16, "Vzz_axis": "along c", "isotope": "69Ga", "quadrupole_coupling_size_MHz": 6.22, "highest_NQR_line_MHz": 3.12}, "Ga3": {"Vzz_1e21_V_per_m2": -0.83, "asymmetry": 0.82, "Vzz_axis": "along b", "isotope": "69Ga", "quadrupole_coupling_size_MHz": 3.44, "highest_NQR_line_MHz": 1.9}}}, "structure": {"cell": {"a": 4.254, "b": 12.76, "c": 6.003}, "sites": [["Cr", "2a", 0, 0, 0], ["Rh", "4l", 0, 0.5, 0.2572], ["Rh", "8n", 0, 0.1696, 0.2518], ["Ga", "2d", 0, 0, 0.5], ["Ga", "4i", 0, 0.3387, 0], ["Ga", "4j", 0, 0.334, 0.5]], "relaxed_in": "r²SCAN", "starting_structure": "a calculated one from the Alexandria database"}, "ground_state": {"method": "r²SCAN", "program": "dft", "energy_above_hull_meV_per_atom": 0, "magnetic_order": "antiferromagnetic"}, "notes_on_the_results": {"notes": ["By Löwdin's projections, Ga1's p orbital along the axis of Vzz holds 0.69 electrons, and the two across it 0.77 each on average; Ga2's p orbital along the axis of Vzz holds 0.70 electrons, and the two across it 0.76 each on average; Ga3's p orbital along the axis of Vzz holds 0.74 electrons, and the two across it 0.72 each on average. These counts move charge from anions to cations, so they compare only between sites with like neighbours, and to about 0.03 electron. In our tests an imbalance of under 0.2 electron followed the gradient poorly.", "At Cr, Rh1 and Rh2, a coarser mesh of k-points may change the gradient by up to a quarter, or by 0.04 × 10²¹ V/m² where it is small.", "Where the asymmetry is near 1, Vzz's sign and axis say little."]}, "run_times": {"this_property": ["r²SCAN single point with electric field gradients, 2 runs (24 atoms, spin-polarised): 51 s (288 k-points) and 79 s (576 k-points) on 16 vCPUs (AMD EPYC).", "r²SCAN single point (24 atoms, 288 k-points, spin-polarised): 77 s on 16 vCPUs (AMD EPYC).", "Together these used 55 vCPU-minutes."]}}